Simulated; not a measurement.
{"formula": "C2H7CeO8S", "space_group": "P-1", "property": "refractive index and optical absorption", "method": {"name": "r²SCAN+rVV10 by independent particles, moved to HSE06's gap, without excitons, local fields, phonons or spin–orbit coupling", "program": "dft", "known_error": "We have no test on magnets, and in our tests on 54 other crystals with direct gaps over 1.2 eV, it missed the refractive index measured below the gap by 3% on average."}, "notes": ["Spin–orbit coupling, which is left out, splits a partly filled f shell, and may change the gap and this spectrum markedly.", "The onsets share the error of HSE06's gap. We have no test on such magnets, and in our tests on 44 magnetic insulators of 3d metals HSE06 missed the measured gap by 0.7 eV on average.", "Coordinates of k are in the reciprocal axes of the conventional cell.", "The remaining notes are on the crystal's structure and ground state.", "r²SCAN leaves the 4f electron of trivalent Ce at the Fermi level, which can make an insulator a metal. A partly filled 4f shell has several states in r²SCAN, and a calculation can end in one that is up to 0.1 eV per atom above the lowest.", "r²SCAN+rVV10 can choose the wrong magnetic order, or give one to a crystal that really has none."], "caution": "Some of these results are doubtful; see the notes after them.", "structure": {"cell": {"a": 6.809, "b": 6.959, "c": 8.677, "alpha": 111.6, "beta": 89.48, "gamma": 107.33}, "sites": [["Ce", "2i", 0.1216, 0.3542, 0.1343], ["H", "2i", 0.0724, 0.9805, 0.7046], ["H", "2i", 0.1117, 0.1992, 0.43], ["H", "2i", 0.1803, 0.6927, 0.5103], ["H", "2i", 0.4042, 0.6893, 0.4542], ["H", "2i", 0.437, 0.958, 0.3378], ["H", "2i", 0.4211, 0.0571, 0.8339], ["H", "2i", 0.5001, 0.1769, 0.2633], ["C", "2i", 0.2643, 0.886, 0.1116], ["C", "2i", 0.4566, 0.0021, 0.2292], ["O", "2i", -0.0004, 0.1769, 0.3475], ["O", "2i", 0.1617, 0.5207, 0.7298], ["O", "2i", 0.1762, 0.6847, 0.0767], ["O", "2i", 0.1869, 0.9833, 0.0418], ["O", "2i", 0.2059, 0.2576, 0.8375], ["O", "2i", 0.2561, 0.635, 0.4175], ["O", "2i", 0.3168, 0.2504, 0.5709], ["O", "2i", 0.4966, 0.4553, 0.1739], ["S", "2i", 0.2972, 0.3945, 0.7407]], "relaxed_in": "r²SCAN+rVV10", "starting_structure": "a measured one from the Crystallography Open Database"}, "values": {"refractive_index_at_long_wavelengths": 1.57, "electronic_permittivity": 2.47, "refractive_index_at_589_nm": 1.58, "refractive_index_at_589_nm_by_polarisation": {"at 34° from c": 1.54, "at 57° from a": 1.6, "at 31° from b": 1.6}, "birefringence_at_long_wavelengths": 0.055, "birefringence_at_589_nm": 0.057, "abbe_number": 93, "onset_of_direct_absorption_at_1_per_μm_eV": 7.3, "onset_above_band_gap_eV": 2.81, "onset_of_direct_absorption_at_10_per_μm_eV": 8.59, "direct_absorption_at_589_nm_per_μm": 0, "efficiency_of_an_ideal_solar_cell_0.5_μm_thick_by_direct_absorption_percent": 0.0}, "ground_state": {"method": "r²SCAN+rVV10", "program": "dft", "energy_above_hull_meV_per_atom": 34, "magnetic_order": "ferromagnetic", "kind_of_order_is_decided_in_this_method": false}, "notes_on_the_results": {"notes": ["Every transition is moved up by 3.50 eV, which makes the least direct gap 4.53 eV, as in HSE06. The band gap in HSE06 is 4.49 eV, and without phonons nothing is absorbed between the two.", "The transition across r²SCAN+rVV10's least direct gap, at the zone-boundary point k = (0, 0, 0.5), is forbidden or nearly so: its Kane energy 2|p|²/m is under 0.01 eV. No transition at that point up to 3.0 eV higher has a mean Kane energy of 1 eV.", "Direct absorption that is under 1 per μm, but can still matter in a thick piece, begins at the least direct gap of 4.53 eV.", "Some polarisation reaches 1 per μm at 4.53 eV, but from 5.42 to 7.28 eV none does, and only at 7.74 eV do they all. The first polarisation lies nearly perpendicular to the ac plane and the last nearly perpendicular to the ac plane, 12° apart. In between, the strongest absorption falls back to 0.00 per μm, at 4.82 eV.", "Up to 12 eV, the mean ε₂, smoothed, has peaks of 0.74 at 8.8 eV, 0.83 at 9.5 eV and 1.1 at 10.5 eV.", "The shift exceeds the gap that it corrects, so the strength of the absorption near the edge is uncertain. Where that absorption is strong, the index is uncertain too, even at long wavelengths. In a magnet one shift for all transitions is crude, and those within an ion's own shell, which colour many such crystals, are missing. Local fields would lower the index and the absorption most for light polarised perpendicular to its layers. In our tests on four layered semiconductors, that index less the one within the layers was 0.2 to 0.6 too high, so a large birefringence may be half the real one, and a small one many times too small or of the wrong sign. r²SCAN+rVV10 misplaces the f levels of Ce, so the transitions from or to them are unreliable.", "A weaker band lies below the main absorption, and the onset at 1 per μm may be either's.", "The remaining notes are on the crystal's structure and ground state.", "One compound that might be among its lowest competing phases, Ce₂(SO₄)₃·4H₂O (space group P2_1/c, with 116 atoms in its primitive cell), went uncalculated, so the energy above the hull may be too low.", "The magnetic order is undecided, since the lowest states are too close to rank with confidence.", "The magnetic order is in doubt, since the runs that ranked the orders may have filled the orbitals differently.", "Beside the open 4f shell of trivalent Ce, the gap in r²SCAN+rVV10 usually opens at the 4f levels, and one of this size was typically a third of HSE06's in our tests."]}, "run_times": {"this_property": ["HSE06 single point with band energies (38 atoms, 3×3×3 k-mesh, bands at 7 k-points, spin-polarised): 26 min on 16 vCPUs (AMD EPYC).", "r²SCAN+rVV10 single point with independent-particle optics, with its SCF unconverged (38 atoms, 120 k-points, 114 empty bands, spin-polarised): 8.0 min on 16 vCPUs (AMD EPYC).", "r²SCAN+rVV10 single point with independent-particle optics, 2 runs (38 atoms, 120 k-points, spin-polarised): 7.1 min (1 k-point for the optics, 70 empty bands) and 14 min (114 empty bands) on 32 vCPUs (AMD EPYC).", "Together these used 20 vCPU-hours."]}}